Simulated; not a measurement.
{"material": "amorphous Sn₃₁Ge₂₈In₂₂Ga₁₉ oxide", "nominal_atomic_percent": {"Ga": 6.8, "Ge": 10.02, "In": 7.87, "O": 64.22, "Sn": 11.09}, "how_its_cells_were_made": "The learned potential PET-MAD-S 1.6 cooled 6 melts of about 100 atoms (starting temperature 3400 to 3900 K) at 74 to 86 K/ps, with its pressure corrected to DFT's, to 45% of their starting temperature, and then to 300 K in a few ps. VASP, in r²SCAN+rVV10 without spin, then relaxed each glass's atoms and volume at 0 K. Springs kept the hot anions from pairing. So fast a quench leaves more disorder than a real glass has, and the composition may really crystallise or unmix.", "cell": "Number 6 of 6. One cell's values scatter about the glass's.", "atoms_in_the_cell": {"Ga": 8, "Ge": 10, "In": 8, "O": 66, "Sn": 11}, "structure": {"method": "A learned potential's quench, last relaxed in r²SCAN+rVV10 by our DFT code.", "cubic_cell_side_angstrom": 11.081, "positions_angstrom": {"Ga": [[6.09, 6.0, 10.94], [10.35, 7.35, 3.36], [2.4, 3.63, 7.11], [8.39, 5.46, 2.05], [3.52, 6.95, 9.12], [4.43, 8.13, 4.91], [10.86, 0.1, 9.96], [0.87, 4.5, 1.69]], "Ge": [[4.41, 5.63, 6.25], [5.61, 1.69, 2.89], [7.44, 5.85, 5.12], [2.46, 9.71, 0.42], [9.35, 10.64, 3.94], [10.19, 4.44, 4.21], [2.71, 1.62, 9.51], [9.06, 1.98, 5.96], [0.56, 8.36, 7.95], [6.24, 2.84, 11.02]], "In": [[0.4, 0.96, 1.76], [7.71, 4.27, 8.17], [3.19, 4.15, 10.92], [3.6, 9.83, 7.69], [1.95, 2.53, 4.18], [3.0, 7.15, 2.4], [1.05, 9.55, 4.73], [6.65, 10.55, 5.52]], "O": [[1.04, 2.81, 2.35], [6.77, 6.33, 1.52], [7.33, 7.38, 4.4], [9.74, 4.31, 8.94], [6.31, 1.77, 1.31], [4.62, 7.13, 10.76], [5.54, 0.01, 3.51], [1.16, 5.08, 7.21], [10.56, 1.71, 11.02], [7.32, 8.41, 9.58], [7.78, 9.73, 3.76], [2.54, 3.28, 8.88], [2.01, 10.4, 6.44], [0.14, 4.5, 11.02], [7.87, 6.03, 6.83], [2.28, 8.21, 8.34], [3.75, 3.91, 5.86], [8.97, 7.24, 2.19], [9.15, 10.69, 10.13], [8.2, 4.11, 0.84], [7.93, 3.29, 6.26], [10.92, 9.94, 8.19], [1.69, 2.16, 6.22], [3.53, 9.81, 10.11], [10.07, 1.72, 7.36], [10.2, 6.11, 4.96], [6.09, 10.72, 9.38], [2.94, 9.05, 3.96], [4.94, 7.64, 3.19], [1.12, 7.1, 3.55], [0.61, 7.98, 6.21], [2.04, 8.12, 0.91], [5.29, 4.34, 0.22], [3.84, 1.9, 3.26], [4.74, 9.69, 5.84], [6.46, 2.79, 3.86], [10.76, 7.15, 8.83], [6.31, 9.29, 1.12], [5.37, 1.14, 6.2], [3.71, 0.79, 8.28], [7.62, 2.77, 9.88], [5.01, 2.11, 10.0], [7.56, 0.76, 7.59], [4.88, 8.3, 8.52], [0.92, 10.59, 0.27], [8.26, 0.76, 4.97], [8.3, 4.82, 3.91], [1.16, 0.89, 8.94], [1.63, 0.39, 3.6], [1.02, 4.44, 4.46], [5.41, 7.14, 6.26], [2.25, 5.8, 9.94], [2.6, 2.12, 0.1], [6.75, 5.85, 9.22], [9.7, 0.55, 2.58], [10.13, 2.79, 4.75], [10.59, 10.91, 5.37], [2.58, 5.16, 1.66], [7.54, 9.15, 7.01], [3.52, 10.58, 1.47], [5.86, 4.98, 5.25], [5.82, 3.34, 7.72], [3.96, 5.58, 7.92], [10.34, 4.97, 2.49], [10.44, 9.16, 3.6], [3.2, 6.56, 5.26]], "Sn": [[1.17, 6.2, 5.43], [7.97, 10.21, 8.71], [0.58, 0.58, 6.97], [0.44, 5.36, 9.15], [6.99, 8.14, 2.57], [5.85, 3.0, 5.72], [5.47, 9.09, 10.44], [5.73, 1.36, 8.29], [3.55, 10.88, 3.37], [6.7, 7.47, 7.86], [9.51, 3.3, 10.7]]}}, "density": {"method": "The volume that VASP's r²SCAN+rVV10 gave after the learned potential's quench.", "known_error": "It was 4% from the measured density (root mean square) in 45 oxide glasses and dense films.", "g_per_cm3": 5.57}, "thermal_conductivity": {"method": "Calculated by the harmonic theory of Allen and Feldman, in r²SCAN+rVV10 without spin, by our plane-wave PAW DFT code. That relaxed the cell's atoms again at its volume, to 0.003 eV/Å, and found its force constants by perturbation theory, at 500 eV and Γ. They were interpolated to 4×4×4 wavevectors, with the long-ranged forces of the Born charges. A mode's diffusivity sums its couplings to the others by the heat flux, and we gave that sum's delta function a Gaussian's standard deviation of 1.1 meV, which is four spacings of the lower half of the modes. The modes have Bose–Einstein statistics, and the structure is frozen at every temperature. Anharmonicity, the long free paths of sound waves, any electrons' heat and a film's interfaces are left out.", "known_error": "It usually reads low, and it failed its check on films. For about 55 bulk oxide glasses at room temperature, it gave a median 0.8 of the measured value, and 0.65 to 1.1 for eight in ten. About a quarter of those were measured as diffusivities, which we multiplied by our own heat capacities. For 19 oxide and nitride films the median was 0.8 too, but that range was 0.5 to 1.6, and it predicted the changes between one laboratory's films no better than assuming none. In–Zn and In–Ga–Zn oxides read 0.45 to 0.75, and no oxide of Hf or Zr could be checked. Other temperatures are nearly unchecked, and the cold values can be much lower still, as Si₃N₄'s was at 100 K.", "at_300_k_w_per_m_k": 0.668, "along_x_y_and_z_at_300_k_w_per_m_k": [0.67, 0.724, 0.608], "by_temperature_w_per_m_k": {"100 K": 0.379, "150 K": 0.494, "200 K": 0.573, "250 K": 0.628, "300 K": 0.668, "400 K": 0.717, "500 K": 0.745, "600 K": 0.761}}, "dielectric_response": {"method": "Perturbation theory in r²SCAN+rVV10 by our DFT code, on a shifted 2×2×2 mesh, with the ions' part from the harmonic modes at Γ. One soft mode can dominate that part in a cell.", "known_error": "These weren't themselves checked against measurements. In 356 oxide cells both constants were a median 2% above those of a method in VASP, whose static constant erred by about 25% against measured oxides. That one was 1.6 to 1.8 times too high for five of nine films with much La or Zr, and only 0.4 to 0.6 of the four highest measured constants, those of Nb₂O₅, SrTa₂O₆, LaLuO₃ and a bismuth borate.", "electronic_dielectric_constant": 3.72, "static_dielectric_constant": 12.0, "mean_born_charges_e": {"Ga": 2.99, "Ge": 3.55, "In": 3.33, "O": -1.95, "Sn": 3.89}}, "run_times": ["r²SCAN+rVV10 relaxation, perturbation theory with a field and Allen–Feldman sums in our DFT code (103 atoms): 647 s on 16 vCPUs (AMD EPYC)."]}